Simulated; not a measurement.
{"material": "amorphous Zr₀.₆Hf₀.₄O₂ on Ge", "family": "amorphous insulators on silicon, germanium and other cubic channels", "design": {"channel": "Ge", "host": "Zr", "guest": "Hf", "share": 0.4, "nitrogen": 0}, "what": "one periodic stack of amorphous Zr₀.₆Hf₀.₄O₂ and Ge(001), with two interfaces", "formula": "Hf16Zr24Ge88O96", "method": "A stack is periodic, with two abrupt interfaces on Ge(001), and has no native oxide, interlayer, hydrogen or fixed charge. The insulator has just enough extra anions to take the electrons of the faces' cut bonds. The insulator was melted and quenched between the faces by the learned potential PET-MAD, with every mass set to 25 u, under restraints that keep the channel whole, its back bonds free of anions, the anions apart and the film unpolarised. Then r²SCAN relaxed it for up to about eight steps at one k-point, with the channel's inner planes held, and lined up the two sides by the potentials at their atoms. The insulator's edges are medians over 6 cells of the glass alone, which PET-MAD quenched and r²SCAN relaxed. They are from PBE0 with 1/ε∞ of exact exchange, in one snapshot of PET-MAD's zero-point and 300 K vibrations. The channel's edges are HSE06's at r²SCAN's lattice, with the valence edge raised as spin–orbit coupling raises r²SCAN's. The code is our DFT code, but for the channel's lattice and spin–orbit shift and the glass's ε∞, which are VASP's.", "check_against_measurements": {"summary": "This method failed its check, against internal photoemission from one group on 12 channels and photoemission from seven groups on silicon. Between channels, a change in the insulator's conduction edge over the channel's valence edge was 0.68 eV off (root mean square), where 0.5 was allowed and predicting no change gives 0.70. A change of insulator was 0.69 eV off for electrons, against 0.64, and 0.87 for holes, against 0.92. Without silica, both were about twice as far off as predicting no change. Against internal photoemission, the conduction edges of insulators other than silica lay 0.5 eV too low on silicon, on average, and 0.5 eV too high on germanium. Barriers for holes were 0.7 eV too high on average, and Al₂O₃'s and HfO₂'s on silicon 0.9 to 2.3 eV too high. Nine of the alloy channels weren't compared, SiGe among them. The channel's gap, which the barrier for electrons subtracts, is unchecked, as are the density, the permittivity and the bonds.", "properties": {}}, "caveats": ["The potential feels no long-range field, and it sets where the ions near the interface end up, and so the interface's dipole. Melting eight pairs again in r²SCAN moved their mean barriers by up to 0.7 eV, and the standard errors leave that out.", "A stack has a gap if r²SCAN gives it over 0.3 eV at its one k-point. The others are averaged in, and the mean is unsound if they are the majority.", "By our own rule, a cell is partly crystallised if its cations' strongest Bragg peak is over half a perfect crystal's. Glassy ones have 0.15 to 0.4 of it, and some lie between.", "The hybrid's gaps of these glasses can miss those of real films by about 2 eV either way. Silica's is 9.9 eV against a measured 8.9 (Afanas'ev and Stesmans, 2000)."], "this_stack": {"electron_barrier_ev": 1.991, "hole_barrier_ev": 3.026, "r2scan_gap_at_one_k_point_ev": 0.722}, "mean_of_all_stacks": {"electron_barrier_ev": 2.233, "hole_barrier_ev": 2.783, "percent_with_a_gap": 100.0}, "partly_crystallised": false, "strongest_bragg_peak_of_the_cations": 0.311, "mean_atom_of_the_channel_faces": {"bonds_to_insulator_anions": 2.062, "bonds_to_insulator_cations": 0.0, "bonds_along_the_face": 0.0, "share_with_under_four_bonds": 0.0}, "largest_force_left_ev_angstrom": 0.084, "quench_ps": 13.8, "structure_from_learned_potential": {"lattice_angstrom": [[11.361, 0.0, 0.0], [0.0, 11.361, 0.0], [0.0, 0.0, 30.24]], "sites_fractional": [["Ge", 0.0122, 0.028, 0.469], ["Ge", 0.2332, 0.2279, 0.4692], ["Ge", 0.9956, 0.5112, 0.4703], ["Ge", 0.298, 0.7802, 0.4725], ["Ge", 0.5148, 0.9859, 0.4689], ["Ge", 0.7916, 0.2996, 0.4856], ["Ge", 0.5149, 0.5182, 0.4753], ["Ge", 0.7173, 0.7251, 0.4644], ["Ge", 0.1331, 0.3845, 0.425], ["Ge", 0.3801, 0.1181, 0.4248], ["Ge", 0.1359, 0.8793, 0.4281], ["Ge", 0.3859, 0.63, 0.4235], ["Ge", 0.6307, 0.3741, 0.4294], ["Ge", 0.8706, 0.1433, 0.4234], ["Ge", 0.6277, 0.873, 0.4167], ["Ge", 0.8669, 0.6193, 0.4202], ["Ge", 0.0047, 0.2579, 0.3767], ["Ge", 0.2527, 0.9991, 0.3765], ["Ge", 0.0022, 0.7534, 0.3794], ["Ge", 0.2562, 0.5065, 0.3774], ["Ge", 0.5025, 0.2519, 0.3794], ["Ge", 0.7569, 0.0055, 0.3758], ["Ge", 0.5005, 0.75, 0.3733], ["Ge", 0.744, 0.4936, 0.3754], ["Ge", 0.125, 0.125, 0.3287], ["Ge", 0.375, 0.375, 0.3287], ["Ge", 0.125, 0.625, 0.3287], ["Ge", 0.375, 0.875, 0.3287], ["Ge", 0.625, 0.125, 0.3287], ["Ge", 0.875, 0.375, 0.3287], ["Ge", 0.625, 0.625, 0.3287], ["Ge", 0.875, 0.875, 0.3287], ["Ge", 0.0, 0.0, 0.2818], ["Ge", 0.25, 0.25, 0.2818], ["Ge", 0.0, 0.5, 0.2818], ["Ge", 0.25, 0.75, 0.2818], ["Ge", 0.5, 0.0, 0.2818], ["Ge", 0.75, 0.25, 0.2818], ["Ge", 0.5, 0.5, 0.2818], ["Ge", 0.75, 0.75, 0.2818], ["Ge", 0.125, 0.375, 0.2348], ["Ge", 0.375, 0.125, 0.2348], ["Ge", 0.125, 0.875, 0.2348], ["Ge", 0.375, 0.625, 0.2348], ["Ge", 0.625, 0.375, 0.2348], ["Ge", 0.875, 0.125, 0.2348], ["Ge", 0.625, 0.875, 0.2348], ["Ge", 0.875, 0.625, 0.2348], ["Ge", 0.0, 0.25, 0.1878], ["Ge", 0.25, 0.0, 0.1878], ["Ge", 0.0, 0.75, 0.1878], ["Ge", 0.25, 0.5, 0.1878], ["Ge", 0.5, 0.25, 0.1878], ["Ge", 0.75, 0.0, 0.1878], ["Ge", 0.5, 0.75, 0.1878], ["Ge", 0.75, 0.5, 0.1878], ["Ge", 0.125, 0.125, 0.1409], ["Ge", 0.375, 0.375, 0.1409], ["Ge", 0.125, 0.625, 0.1409], ["Ge", 0.375, 0.875, 0.1409], ["Ge", 0.625, 0.125, 0.1409], ["Ge", 0.875, 0.375, 0.1409], ["Ge", 0.625, 0.625, 0.1409], ["Ge", 0.875, 0.875, 0.1409], ["Ge", 0.0062, 0.9936, 0.0921], ["Ge", 0.2547, 0.247, 0.0961], ["Ge", 0.9993, 0.5039, 0.0908], ["Ge", 0.2515, 0.7501, 0.091], ["Ge", 0.5032, 0.9978, 0.0926], ["Ge", 0.7547, 0.2497, 0.0943], ["Ge", 0.4983, 0.5031, 0.0927], ["Ge", 0.7546, 0.7486, 0.0913], ["Ge", 0.1371, 0.3757, 0.051], ["Ge", 0.374, 0.1224, 0.0479], ["Ge", 0.1315, 0.8705, 0.0399], ["Ge", 0.3764, 0.6292, 0.0422], ["Ge", 0.6386, 0.3841, 0.0495], ["Ge", 0.8868, 0.1304, 0.0492], ["Ge", 0.6346, 0.8809, 0.0452], ["Ge", 0.8852, 0.6352, 0.0388], ["Ge", 0.0301, 0.2403, 0.0044], ["Ge", 0.232, 0.0287, 0.9964], ["Ge", 0.0358, 0.73, 0.9841], ["Ge", 0.2642, 0.4779, 0.9975], ["Ge", 0.4954, 0.2681, 0.0096], ["Ge", 0.7803, 0.9979, 0.002], ["Ge", 0.5241, 0.7424, 0.999], ["Ge", 0.7331, 0.5229, 0.9962], ["Zr", 0.9303, 0.7562, 0.5441], ["Zr", 0.6611, 0.6757, 0.7901], ["Hf", 0.6368, 0.9358, 0.8461], ["O", 0.1079, 0.3685, 0.8691], ["Zr", 0.8667, 0.533, 0.7215], ["O", 0.1499, 0.6753, 0.6459], ["O", 0.8332, 0.6229, 0.5705], ["O", 0.8514, 0.589, 0.7889], ["O", 0.1859, 0.8539, 0.8028], ["O", 0.5248, 0.2419, 0.9522], ["O", 0.3637, 0.3937, 0.8505], ["O", 0.143, 0.3615, 0.5573], ["O", 0.6527, 0.33, 0.6224], ["Hf", 0.8695, 0.1776, 0.8406], ["Hf", 0.5156, 0.214, 0.6429], ["Hf", 0.3587, 0.0306, 0.8874], ["Zr", 0.3713, 0.8385, 0.7982], ["O", 0.4404, 0.4835, 0.5232], ["O", 0.6185, 0.6296, 0.4947], ["O", 0.3996, 0.3854, 0.9907], ["Zr", 0.0035, 0.4379, 0.8175], ["O", 0.5683, 0.2546, 0.779], ["Zr", 0.8059, 0.9279, 0.7508], ["O", 0.5384, 0.024, 0.8969], ["Zr", 0.9193, 0.9187, 0.9078], ["O", 0.9891, 0.3324, 0.96], ["O", 0.6782, 0.7752, 0.6452], ["O", 0.7082, 0.7771, 0.733], ["Zr", 0.2474, 0.5671, 0.7714], ["O", 0.4983, 0.7383, 0.7615], ["O", 0.3568, 0.7667, 0.631], ["O", 0.4905, 0.6088, 0.6758], ["O", 0.5374, 0.8338, 0.572], ["O", 0.929, 0.3863, 0.5003], ["Hf", 0.755, 0.4253, 0.8795], ["Zr", 0.0826, 0.7472, 0.7022], ["Zr", 0.0747, 0.0013, 0.8109], ["O", 0.0537, 0.1161, 0.5903], ["O", 0.7668, 0.7961, 0.5135], ["O", 0.084, 0.583, 0.972], ["O", 0.78, 0.8032, 0.8102], ["O", 0.6295, 0.0296, 0.5066], ["Zr", 0.4156, 0.3705, 0.9167], ["O", 0.1269, 0.9214, 0.6767], ["O", 0.454, 0.9983, 0.8216], ["O", 0.1245, 0.1339, 0.979], ["O", 0.8931, 0.9172, 0.9748], ["O", 0.1001, 0.1513, 0.4952], ["Zr", 0.5581, 0.7649, 0.6975], ["O", 0.7837, 0.101, 0.6017], ["O", 0.2385, 0.4315, 0.9406], ["O", 0.3417, 0.2189, 0.7831], ["O", 0.263, 0.6998, 0.7225], ["Hf", 0.058, 0.4558, 0.9246], ["Zr", 0.3219, 0.3942, 0.5611], ["O", 0.6378, 0.6423, 0.9862], ["O", 0.0101, 0.6372, 0.5066], ["O", 0.1758, 0.4049, 0.7878], ["O", 0.289, 0.0448, 0.6392], ["O", 0.069, 0.6283, 0.7565], ["O", 0.4103, 0.4655, 0.7682], ["O", 0.2941, 0.9898, 0.9458], ["O", 0.6388, 0.5571, 0.6089], ["O", 0.0465, 0.7869, 0.9276], ["Zr", 0.6703, 0.7285, 0.5825], ["O", 0.5489, 0.772, 0.8423], ["O", 0.4951, 0.3638, 0.6875], ["O", 0.7237, 0.0867, 0.96], ["O", 0.8928, 0.0483, 0.7918], ["O", 0.6796, 0.5527, 0.7288], ["Zr", 0.1358, 0.9761, 0.6117], ["Zr", 0.4232, 0.9268, 0.6088], ["O", 0.0056, 0.848, 0.8498], ["O", 0.2035, 0.235, 0.705], ["O", 0.3253, 0.2722, 0.5109], ["Zr", 0.2533, 0.0512, 0.7057], ["O", 0.844, 0.3505, 0.8232], ["O", 0.7896, 0.8816, 0.5859], ["O", 0.0793, 0.6183, 0.8386], ["O", 0.2602, 0.4701, 0.705], ["O", 0.264, 0.662, 0.9099], ["O", 0.328, 0.8553, 0.8689], ["Hf", 0.6181, 0.4784, 0.671], ["O", 0.3627, 0.9608, 0.7453], ["O", 0.1145, 0.0661, 0.7498], ["O", 0.7088, 0.1034, 0.8488], ["O", 0.7975, 0.4233, 0.6724], ["O", 0.7081, 0.3806, 0.5271], ["O", 0.6425, 0.5187, 0.8291], ["O", 0.9728, 0.0663, 0.8759], ["Hf", 0.6479, 0.1661, 0.9105], ["O", 0.816, 0.9647, 0.6878], ["O", 0.9379, 0.952, 0.514], ["Hf", 0.9605, 0.7238, 0.8018], ["O", 0.2658, 0.9055, 0.5734], ["O", 0.9727, 0.8433, 0.7534], ["Hf", 0.1715, 0.7515, 0.8681], ["O", 0.0622, 0.8136, 0.5835], ["Hf", 0.7797, 0.0198, 0.5407], ["O", 0.851, 0.181, 0.5211], ["Zr", 0.3107, 0.6004, 0.6646], ["O", 0.48, 0.7846, 0.9459], ["Hf", 0.8073, 0.2363, 0.6495], ["Zr", 0.2336, 0.2626, 0.837], ["O", 0.2124, 0.0753, 0.8442], ["Zr", 0.6965, 0.9722, 0.6418], ["O", 0.8936, 0.328, 0.5961], ["Hf", 0.0135, 0.2536, 0.5533], ["O", 0.9219, 0.4971, 0.8816], ["O", 0.5237, 0.9219, 0.6707], ["O", 0.3162, 0.6687, 0.8213], ["O", 0.8008, 0.2594, 0.898], ["O", 0.3378, 0.2087, 0.892], ["Zr", 0.4979, 0.0973, 0.7654], ["O", 0.4806, 0.532, 0.9101], ["O", 0.7418, 0.4696, 0.9423], ["O", 0.6691, 0.1463, 0.6752], ["O", 0.9693, 0.4019, 0.7475], ["O", 0.7595, 0.891, 0.891], ["O", 0.4059, 0.8864, 0.4908], ["Zr", 0.4313, 0.692, 0.894], ["Hf", 0.2289, 0.7249, 0.5841], ["Zr", 0.7652, 0.4501, 0.5812], ["O", 0.9343, 0.2024, 0.6921], ["O", 0.2942, 0.5531, 0.598], ["O", 0.3975, 0.2991, 0.6062], ["Zr", 0.5173, 0.3913, 0.8153], ["O", 0.4232, 0.1572, 0.7033], ["O", 0.642, 0.9883, 0.775], ["O", 0.2542, 0.7045, 0.5198], ["O", 0.5833, 0.3251, 0.8769], ["O", 0.0396, 0.2252, 0.8072], ["Hf", 0.3528, 0.3275, 0.7272], ["O", 0.5385, 0.0672, 0.6064], ["O", 0.9328, 0.6605, 0.6869], ["Hf", 0.0491, 0.2406, 0.7377]]}, "structure_after_r2scan": {"lattice_angstrom": [[11.361, 0.0, 0.0], [0.0, 11.361, 0.0], [0.0, 0.0, 30.24]], "sites_fractional": [["Ge", 0.0035, 0.0228, 0.4685], ["Ge", 0.2238, 0.2216, 0.4703], ["Ge", 0.9855, 0.5039, 0.4703], ["Ge", 0.2889, 0.7783, 0.4718], ["Ge", 0.5027, 0.9822, 0.4685], ["Ge", 0.7799, 0.2899, 0.4827], ["Ge", 0.5044, 0.5168, 0.4742], ["Ge", 0.7059, 0.7214, 0.4644], ["Ge", 0.1294, 0.3826, 0.4267], ["Ge", 0.3725, 0.118, 0.4249], ["Ge", 0.13, 0.8785, 0.4285], ["Ge", 0.3794, 0.6309, 0.4233], ["Ge", 0.6235, 0.3745, 0.4296], ["Ge", 0.868, 0.1409, 0.4232], ["Ge", 0.6211, 0.8724, 0.417], ["Ge", 0.8603, 0.6176, 0.4211], ["Ge", 0.0032, 0.2555, 0.3766], ["Ge", 0.2495, 0.9964, 0.376], ["Ge", 0.9991, 0.7509, 0.3791], ["Ge", 0.2529, 0.5035, 0.377], ["Ge", 0.4993, 0.2499, 0.3787], ["Ge", 0.7545, 0.0037, 0.3756], ["Ge", 0.4976, 0.7475, 0.3726], ["Ge", 0.7401, 0.4914, 0.3749], ["Ge", 0.125, 0.125, 0.3287], ["Ge", 0.375, 0.375, 0.3287], ["Ge", 0.125, 0.625, 0.3287], ["Ge", 0.375, 0.875, 0.3287], ["Ge", 0.625, 0.125, 0.3287], ["Ge", 0.875, 0.375, 0.3287], ["Ge", 0.625, 0.625, 0.3287], ["Ge", 0.875, 0.875, 0.3287], ["Ge", 0.0, 0.0, 0.2818], ["Ge", 0.25, 0.25, 0.2818], ["Ge", 0.0, 0.5, 0.2818], ["Ge", 0.25, 0.75, 0.2818], ["Ge", 0.5, 0.0, 0.2818], ["Ge", 0.75, 0.25, 0.2818], ["Ge", 0.5, 0.5, 0.2818], ["Ge", 0.75, 0.75, 0.2818], ["Ge", 0.125, 0.375, 0.2348], ["Ge", 0.375, 0.125, 0.2348], ["Ge", 0.125, 0.875, 0.2348], ["Ge", 0.375, 0.625, 0.2348], ["Ge", 0.625, 0.375, 0.2348], ["Ge", 0.875, 0.125, 0.2348], ["Ge", 0.625, 0.875, 0.2348], ["Ge", 0.875, 0.625, 0.2348], ["Ge", 0.0, 0.25, 0.1878], ["Ge", 0.25, 0.0, 0.1878], ["Ge", 0.0, 0.75, 0.1878], ["Ge", 0.25, 0.5, 0.1878], ["Ge", 0.5, 0.25, 0.1878], ["Ge", 0.75, 0.0, 0.1878], ["Ge", 0.5, 0.75, 0.1878], ["Ge", 0.75, 0.5, 0.1878], ["Ge", 0.125, 0.125, 0.1409], ["Ge", 0.375, 0.375, 0.1409], ["Ge", 0.125, 0.625, 0.1409], ["Ge", 0.375, 0.875, 0.1409], ["Ge", 0.625, 0.125, 0.1409], ["Ge", 0.875, 0.375, 0.1409], ["Ge", 0.625, 0.625, 0.1409], ["Ge", 0.875, 0.875, 0.1409], ["Ge", 0.0028, 0.994, 0.0922], ["Ge", 0.2523, 0.2482, 0.0962], ["Ge", 0.9961, 0.5054, 0.0919], ["Ge", 0.2488, 0.7511, 0.0915], ["Ge", 0.5005, 0.999, 0.0933], ["Ge", 0.7521, 0.2507, 0.095], ["Ge", 0.4955, 0.5023, 0.093], ["Ge", 0.7516, 0.749, 0.0913], ["Ge", 0.1276, 0.3733, 0.0518], ["Ge", 0.3677, 0.1197, 0.0477], ["Ge", 0.1243, 0.8676, 0.0399], ["Ge", 0.368, 0.6247, 0.0427], ["Ge", 0.6305, 0.3788, 0.0491], ["Ge", 0.8781, 0.1277, 0.0494], ["Ge", 0.6254, 0.8777, 0.0453], ["Ge", 0.8759, 0.6285, 0.0388], ["Ge", 0.0216, 0.2371, 0.0057], ["Ge", 0.2234, 0.0254, 0.9974], ["Ge", 0.0263, 0.7209, 0.9863], ["Ge", 0.2517, 0.4751, 0.9987], ["Ge", 0.4829, 0.268, 0.0101], ["Ge", 0.7667, 0.9977, 0.003], ["Ge", 0.5151, 0.7357, 0.0002], ["Ge", 0.7216, 0.5182, 0.9969], ["Zr", 0.9166, 0.7475, 0.5424], ["Zr", 0.6428, 0.6683, 0.7905], ["Hf", 0.6195, 0.9269, 0.8462], ["O", 0.0932, 0.3607, 0.8702], ["Zr", 0.8463, 0.5228, 0.7216], ["O", 0.13, 0.6661, 0.6452], ["O", 0.8172, 0.6154, 0.5682], ["O", 0.8283, 0.5833, 0.7886], ["O", 0.1673, 0.8461, 0.8027], ["O", 0.5061, 0.2374, 0.9526], ["O", 0.3452, 0.3834, 0.8507], ["O", 0.1272, 0.3577, 0.5547], ["O", 0.6354, 0.3237, 0.6209], ["Hf", 0.8503, 0.1675, 0.8415], ["Hf", 0.4984, 0.2083, 0.6427], ["Hf", 0.3402, 0.0213, 0.8866], ["Zr", 0.3534, 0.8294, 0.7971], ["O", 0.4246, 0.474, 0.5204], ["O", 0.6079, 0.6268, 0.4959], ["O", 0.3904, 0.3879, 0.9916], ["Zr", 0.9853, 0.4272, 0.8192], ["O", 0.5434, 0.2465, 0.7788], ["Zr", 0.7863, 0.9214, 0.7504], ["O", 0.5194, 0.0143, 0.8971], ["Zr", 0.9012, 0.9065, 0.9086], ["O", 0.977, 0.3273, 0.9609], ["O", 0.6646, 0.7661, 0.6451], ["O", 0.6926, 0.7694, 0.7339], ["Zr", 0.2269, 0.5577, 0.7693], ["O", 0.4802, 0.7311, 0.7609], ["O", 0.3361, 0.7578, 0.6295], ["O", 0.4716, 0.6005, 0.6743], ["O", 0.5245, 0.8293, 0.574], ["O", 0.9164, 0.3774, 0.4985], ["Hf", 0.7367, 0.4146, 0.8808], ["Zr", 0.0627, 0.739, 0.701], ["Zr", 0.0544, 0.9915, 0.8107], ["O", 0.0369, 0.1113, 0.5897], ["O", 0.7534, 0.7953, 0.5136], ["O", 0.0786, 0.574, 0.9749], ["O", 0.7589, 0.7979, 0.8116], ["O", 0.6158, 0.0253, 0.5071], ["Zr", 0.3959, 0.3623, 0.9172], ["O", 0.105, 0.9136, 0.676], ["O", 0.4356, 0.9889, 0.8211], ["O", 0.1181, 0.1332, 0.9808], ["O", 0.8787, 0.9184, 0.975], ["O", 0.0893, 0.1463, 0.4952], ["Zr", 0.5454, 0.7537, 0.6968], ["O", 0.766, 0.0928, 0.601], ["O", 0.2249, 0.4226, 0.9422], ["O", 0.3184, 0.2085, 0.7824], ["O", 0.2429, 0.6916, 0.7211], ["Hf", 0.0446, 0.45, 0.9254], ["Zr", 0.3068, 0.3874, 0.5597], ["O", 0.6332, 0.6424, 0.9867], ["O", 0.0028, 0.6256, 0.5084], ["O", 0.1561, 0.3959, 0.7879], ["O", 0.2686, 0.0353, 0.6393], ["O", 0.0492, 0.6223, 0.7563], ["O", 0.39, 0.4557, 0.7689], ["O", 0.2799, 0.9842, 0.9461], ["O", 0.6246, 0.5503, 0.6076], ["O", 0.0257, 0.7731, 0.9294], ["Zr", 0.6569, 0.7213, 0.5817], ["O", 0.53, 0.7631, 0.8425], ["O", 0.4794, 0.3559, 0.688], ["O", 0.6978, 0.084, 0.9629], ["O", 0.8736, 0.0415, 0.7918], ["O", 0.6594, 0.5488, 0.7269], ["Zr", 0.1159, 0.9691, 0.611], ["Zr", 0.4032, 0.9188, 0.6085], ["O", 0.9882, 0.8361, 0.8503], ["O", 0.1838, 0.2282, 0.7053], ["O", 0.3125, 0.2523, 0.5148], ["Zr", 0.2324, 0.0446, 0.7055], ["O", 0.8245, 0.3412, 0.8248], ["O", 0.7752, 0.8749, 0.5862], ["O", 0.0571, 0.6072, 0.8383], ["O", 0.2436, 0.4625, 0.705], ["O", 0.2456, 0.652, 0.9088], ["O", 0.3102, 0.8452, 0.8686], ["Hf", 0.6, 0.4707, 0.6695], ["O", 0.3414, 0.9539, 0.7453], ["O", 0.0943, 0.0589, 0.7501], ["O", 0.6894, 0.0944, 0.8493], ["O", 0.7779, 0.4112, 0.6738], ["O", 0.6945, 0.3701, 0.525], ["O", 0.6241, 0.5113, 0.829], ["O", 0.9529, 0.0539, 0.876], ["Hf", 0.6268, 0.1569, 0.911], ["O", 0.7918, 0.9593, 0.6877], ["O", 0.9273, 0.9454, 0.5131], ["Hf", 0.9399, 0.7152, 0.8014], ["O", 0.2473, 0.8986, 0.5729], ["O", 0.9533, 0.8371, 0.754], ["Hf", 0.1544, 0.7396, 0.8659], ["O", 0.0444, 0.8065, 0.5827], ["Hf", 0.7671, 0.0118, 0.5397], ["O", 0.8375, 0.1727, 0.5203], ["Zr", 0.2918, 0.5922, 0.6629], ["O", 0.4631, 0.7725, 0.9473], ["Hf", 0.7898, 0.2288, 0.6486], ["Zr", 0.2152, 0.2525, 0.8367], ["O", 0.1919, 0.0661, 0.8446], ["Zr", 0.6766, 0.9638, 0.6401], ["O", 0.8769, 0.3213, 0.5952], ["Hf", 0.9985, 0.2482, 0.5518], ["O", 0.9051, 0.4857, 0.8834], ["O", 0.5055, 0.9096, 0.6707], ["O", 0.2934, 0.6603, 0.8198], ["O", 0.7817, 0.2486, 0.8994], ["O", 0.3221, 0.1994, 0.8915], ["Zr", 0.4785, 0.0875, 0.7647], ["O", 0.4627, 0.523, 0.9087], ["O", 0.7249, 0.4626, 0.9432], ["O", 0.6506, 0.1414, 0.6744], ["O", 0.9484, 0.3932, 0.7493], ["O", 0.7396, 0.8841, 0.8926], ["O", 0.3963, 0.8827, 0.4915], ["Zr", 0.414, 0.6847, 0.8946], ["Hf", 0.21, 0.717, 0.5824], ["Zr", 0.7483, 0.4408, 0.5787], ["O", 0.9164, 0.1969, 0.692], ["O", 0.2754, 0.5461, 0.5968], ["O", 0.3799, 0.2977, 0.6072], ["Zr", 0.4985, 0.3844, 0.816], ["O", 0.4035, 0.1493, 0.7027], ["O", 0.6236, 0.9815, 0.775], ["O", 0.2455, 0.6998, 0.5188], ["O", 0.5668, 0.3162, 0.877], ["O", 0.0198, 0.2182, 0.8085], ["Hf", 0.3359, 0.3191, 0.7271], ["O", 0.5179, 0.0595, 0.6076], ["O", 0.9136, 0.6503, 0.6872], ["Hf", 0.0295, 0.2329, 0.7381]]}, "definitions": "The barrier for holes is the channel's valence edge less the insulator's, and that for electrons is the insulator's conduction edge less the channel's. By our own rule, the glass's valence edge passes over one filled level for every 20 anions, which in oxides usually puts it 0.2 to 0.7 eV under the highest, and with nitrogen can put it further. Its conduction edge passes over up to as many empty levels that are spread over fewer than ten atoms.", "run_times": ["r²SCAN and HSE06 on the channel's crystal in our DFT code (8 atoms): 44 s on 16 vCPUs (Intel Xeon).", "melt, quench and vibrations of the glass with PET-MAD, 6 runs (99 atoms): 1,718 to 1,877 s each on 4 vCPUs (AMD EPYC).", "r²SCAN relaxation of the glass in our DFT code, 6 runs (99 atoms): 141 to 843 s each on 16 vCPUs (AMD EPYC, Intel Xeon).", "levels of the glass in our DFT code, once with HSE06 and twice with dielectric-dependent PBE0, 6 runs (99 atoms): 269 to 452 s each on 16 vCPUs (AMD EPYC).", "melt and quench of the insulator on the channel with PET-MAD, 10 runs (224 atoms): 1,155 to 3,379 s each on 16 vCPUs (AMD EPYC).", "r²SCAN relaxation of the stack in our DFT code, 10 runs (224 atoms): 191 to 580 s each on 16 vCPUs (AMD EPYC, Intel Xeon)."]}